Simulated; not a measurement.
{"formula": "TiCoAs", "space_group": "F-43m", "property": "orbital make-up of the electronic states", "method": {"name": "r²SCAN, with Löwdin's projections of the states", "program": "our DFT code", "known_error": "In our tests on 61 crystals, our DFT code and VASP agreed within 0.05 eV on a centre and 1 point on a share nine times in ten, but another choice of orbitals often changes a share by 10 to 60% of itself, and typically moves a centre by 0.1 eV, or by 0.3 for an early metal's d and 0.7 for a metal's p."}, "notes": ["Our DFT code projects the states on free atoms' orbitals, made orthogonal by Löwdin's method, and our own script averages over energy, so counts and shares are approximate.", "A shell's centre is the mean energy of the middle 80% of its filled states, over all its element's atoms, and its marks are the means around their 10% and 90% points. Its count includes its share of the bonds, so a formally empty shell has one too.", "Energies are from the valence-band top, and states are counted down to −12 eV, or −17 for Ti 3d, As 4s and As 4p. A shell may have gaps between its marks, so its centre is a mean and needn't be a level. Weight in a distant band can pull a mark far out, and the centre too.", "The shares of the highest filled and the lowest empty state are means over any states that are degenerate with them. Those within 0.3 eV can differ, since a flatter band nearby can outweigh that state.", "The rest of the states lies in shells that aren't named, such as most elements' outer s, or in no orbital, as between the atoms. Most metals' empty p shells aren't projected on, so their neighbours' counts and shares take in part of that weight.", "The remaining notes are on the crystal's structure and ground state.", "The gap in r²SCAN is typically 20 to 30% too narrow, by our tests."], "structure": {"cell": {"a": 5.566}, "sites": [["Ti", "4a", 0, 0, 0], ["Co", "4c", 0.25, 0.25, 0.25], ["As", "4b", 0.5, 0.5, 0.5]], "relaxed_in": "r²SCAN", "starting_structure": "a calculated one from the Open Quantum Materials Database"}, "values": {"filled_shells": {"Ti 3d": {"electrons_per_atom": 2.9, "centre_eV": -1.63, "lower_mark_eV": -5.0, "upper_mark_eV": -0.3}, "Co 3d": {"electrons_per_atom": 8.0, "centre_eV": -1.45, "lower_mark_eV": -3.5, "upper_mark_eV": -0.5}, "As 4s": {"electrons_per_atom": 1.6, "centre_eV": -11.51, "lower_mark_eV": -12.2, "upper_mark_eV": -9.1}, "As 4p": {"electrons_per_atom": 3.9, "centre_eV": -3.79, "lower_mark_eV": -5.5, "upper_mark_eV": -1.0}}, "shares_within_0.3_eV_of_the_valence_band_top_percent": {"Ti 3d": 44, "Co 3d": 38, "As 4p": 12, "the rest": 6}, "shares_within_0.3_eV_of_the_conduction_band_bottom_percent": {"Ti 3d": 45, "Co 3d": 43, "As 4p": 10, "the rest": 2}, "shares_of_the_highest_filled_state_percent": {"Ti 3d": 86, "As 4p": 6, "the rest": 8}, "shares_of_the_lowest_empty_state_percent": {"Co 3d": 52, "Ti 3d": 38, "As 4p": 9, "the rest": 1}}, "ground_state": {"method": "r²SCAN", "program": "our DFT code", "energy_above_hull_meV_per_atom": 0, "magnetic_order": "none"}, "run_times": {"this_property": ["Our DFT code, r²SCAN single point with density of states (3 atoms, 8×8×8 k-mesh, 17×17×17 k-mesh for the density of states): 12 s on 4 vCPUs (AMD EPYC)."]}}